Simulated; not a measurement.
{"property": "core-level binding energies and their shifts (XPS)", "molecule": "CCl4", "molecule_name": "carbon tetrachloride", "structure_from": "One conformer of a single free molecule, which r²SCAN+rVV10 in our DFT code relaxed from the learned potential OrbMol's. Some such vapours are largely dimers, and some of these compounds may never have been made.", "series": ["Core levels of chlorinating gases, as free molecules, changing the gas", "Core levels of compounds of C, as free molecules, changing the ligands", "Core levels of the compounds MCl4, as free molecules, changing the central atom M"], "definition": "A binding energy is the energy that takes one electron out of that atom's core shell, with the other electrons relaxed and the nuclei held, as in the main line of an X-ray photoelectron spectrum (XPS). It counts from the vacuum level. A shift is this line less the other, so that a positive one is a higher binding energy. Its initial-state part is the change in the depth of the shell's Kohn–Sham level without a hole, and its final-state part is the rest, which is negative where the hole is better screened. Satellites, multiplets and vibrations are left out.", "method": "Plane-wave PAW DFT in VASP 6.6.1, in r²SCAN, HSE06, RPBE and PBEsol, all on that one structure, with a cutoff of 450 eV, real-space projectors, Gaussian smearing of 0.05 eV and a cube 13 Å wide, with the Coulomb kernel cut off. The PAW files are C and Cl_GW. Each energy is the difference of two self-consistent total energies, with and without the hole (ΔSCF). The hole is spherical and has no spin, and the rest of the core is frozen. The runs have no spin. The electron leaves the molecule. With a hole the bands' fillings are held, with few or no empty bands, so VASP's warnings of too few bands and of their order are expected. The energy is minimised until a step gains under 3 meV, or for at most 40 steps (twice, if those still gain over 30), in PBEsol from the ground state's orbitals, and then in each other functional from the last one's. That aims at the state which grows out of the ground state, though where the hole pulls an empty level down, electrons can drift into it. Charges are Bader's, from critic2, and count the hole's own. They're only a rough guide to a shift, since a hole makes its atom's basin swell, and the border between two atoms of one element moves easily.", "scale": "The calculation gives only differences, so each functional is made to match one measured line of each element, which no shift depends on: C 1s at 290.84 eV in CH4 gas (as given by Wang and Chong, 2025); Cl 2p3/2 at 207.39 eV in HCl gas (as given by Beach, 1985).", "known_errors": "Our lab check was on free molecules. r²SCAN missed 90 measured shifts between two gases or two atoms of one by 0.14 eV on average, or 7% of their mean size (HSE06 by 0.16 eV, RPBE by 0.21 eV and PBEsol by 0.17 eV), and by 0.8 at most, and had the right sign in 86 of the 86 of 0.2 eV or more. That met our own marks. On the molecules by which we chose the PAW files, r²SCAN's shifts differed on average from those of all-electron PySCF, whose whole core relaxes, by 0.05 eV for C (1%; 10 molecules; 0.03 eV in the final-state part alone) and 0.09 eV for Cl (3%; 7 molecules; 0.03 eV in the final-state part alone). A line also depends on its structure: bonds 0.02 Å shorter moved one molecule's Hf 4f by 0.22 eV.", "second_code": "PySCF repeated the shifts on the same structures, also with a spherical hole that has no spin, but always in the line's own shell, and with the whole core relaxed. Its r²SCAN has all electrons, scalar relativity (X2C), and Dyall's triple-zeta basis, with its core functions on the hole's atom. That missed 84 of our check's measured shifts by 0.14 eV on average, or 7%, where VASP's r²SCAN missed them by 0.13. Its CCSD(T) correlates the valence of a Hartree–Fock state, in which our own script holds the hole as a fixed potential. It has no relativity, and def2-TZVP, which is uncontracted on the hole's atom. That missed 59 of our check's measured shifts by 0.07 eV on average, or 3%, where VASP's r²SCAN missed them by 0.10.", "lines": [{"line": "C 1s", "atom": "C1", "which_is": "C bonded to 4 Cl", "atoms_like_it_with_itself": 1, "bond_lengths_ang": {"Cl": [1.77, 1.77, 1.77, 1.77]}, "binding_energy_eV": {"r²SCAN": 296.69, "HSE06": 296.78, "RPBE": 296.38, "PBEsol": 296.58}, "shifts": [{"from": "free CH4's C bonded to 4 H", "eV": {"r²SCAN": 5.85, "HSE06": 5.94, "RPBE": 5.54, "PBEsol": 5.74}, "initial-state_part_in_r²SCAN_eV": 7.43, "final-state_part_in_r²SCAN_eV": -1.58}], "that_shift_in_PySCF": {"eV": {"r²SCAN": 5.83, "CCSD(T)": 5.53}}, "in_r²SCAN": {"bader_charge_without_and_with_the_hole_e": [0.54, -0.21]}}, {"line": "Cl 2p3/2", "atom": "Cl2", "which_is": "Cl bonded to C", "atoms_like_it_with_itself": 4, "bond_lengths_ang": {"C": [1.77]}, "binding_energy_eV": {"r²SCAN": 206.87, "HSE06": 206.91, "RPBE": 206.76, "PBEsol": 206.86}, "shifts": [{"from": "free HCl's Cl bonded to H", "eV": {"r²SCAN": -0.52, "HSE06": -0.48, "RPBE": -0.63, "PBEsol": -0.53}, "initial-state_part_in_r²SCAN_eV": 0.72, "final-state_part_in_r²SCAN_eV": -1.24}], "that_shift_in_PySCF": {"eV": {"r²SCAN": -0.48, "CCSD(T)": -0.36}}, "in_r²SCAN": {"bader_charge_without_and_with_the_hole_e": [-0.14, 0.34]}}], "agreement_of_the_functionals": {"shifts_whose_sign_they_agree_on": 2, "shifts_whose_sign_they_disagree_on": 0, "their_mean_span": "0.28 eV, or 9% of the shifts' mean size"}, "structure": {"about": "In Å. The atoms with lines are numbered.", "atoms": ["C1 0.00 0.00 0.00", "Cl2 -0.35 -0.71 1.59", "Cl 1.31 -0.91 -0.77", "Cl 0.49 1.69 0.20", "Cl -1.45 -0.08 -1.01"]}, "run_times": ["a molecule's ground state and core hole in PySCF, in r²SCAN, 2 runs (5 atoms): 43 to 48 s each on 16 vCPUs (AMD EPYC, Intel Xeon).", "a molecule's ground state and core hole in PySCF, in CCSD(T), 2 runs (5 atoms): 235 to 255 s each on 16 vCPUs (AMD EPYC, Intel Xeon)."]}